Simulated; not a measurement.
{"formula": "SrAu2Ga2", "space_group": "I4/mmm", "property": "Mössbauer parameters", "of": {"nucleus": "197Au"}, "method": {"name": "r²SCAN", "program": "dft", "known_error": "Those of linear gold(I) were 11 to 38% too small, and those of square-planar gold(III) up to 1.9 mm/s off, most of all where the measured one is near zero."}, "notes": ["Spin–orbit coupling is left out, which can move the gradients at and beside Au. In our tests it moved some heavy elements' by next to nothing, and Bi's in Bi₂Se₃ by over half.", "The line was fitted to shifts from −1.47 to +2.45 mm/s, so one outside that range may be further off."], "caution": "The crystal's structure or ground state is in some doubt; see the notes after the results.", "values": {"sites": {"Au": {"isomer_shift_mm_per_s": null, "quadrupole_splitting_mm_per_s": 0.36, "Vzz_1e21_V_per_m2": 3.42, "asymmetry": 0, "Vzz_axis": "along c"}}}, "structure": {"cell": {"a": 4.584, "c": 10.256}, "sites": [["Sr", "2a", 0, 0, 0], ["Au", "4d", 0, 0.5, 0.25], ["Ga", "4e", 0, 0, 0.374]], "relaxed_in": "r²SCAN", "starting_structure": "a calculated one from the Open Quantum Materials Database"}, "ground_state": {"method": "r²SCAN", "program": "dft", "energy_above_hull_meV_per_atom": 31, "magnetic_order": "none"}, "notes_on_the_results": {"notes": ["The parameters are for atoms at rest. Velocities are for the γ ray of 77.3 keV. The splitting has the sign of eQVzz, for the ground level's tabulated quadrupole moment Q of +547 mb (Stone, IAEA, INDC(NDS)-0833, 2021).", "At Au the isomer shift comes out as +3.49 mm/s.", "At Au, a coarser mesh of k-points changes the quadrupole splitting by 0.03 mm/s.", "By Löwdin's projections in the DFT code, Au's d orbitals hold 9.61 electrons, and dxy + dx²−y² − (dxz + dyz)/2 − dz² is 0.00, with z along the axis of Vzz. These counts move charge from anions to cations, so they compare only between sites with like neighbours, and to about 0.03 electron. A positive imbalance makes Vzz more positive, but uneven p orbitals, which aren't counted, often outweigh it.", "The isomer shift is against a source in Pt, from the density at the nucleus by a straight line that is fitted to the measured shifts of 12 sites. It misses those by nearly a fifth of their range, so the shift isn't given as a value.", "The remaining notes are on the crystal's structure and ground state.", "The crystal lies 31 meV per atom above another structure of this formula, one from the Materials Project in space group P4/nmm."]}, "run_times": {"this_property": ["r²SCAN single point with electric field gradients (5 atoms, 3,888 k-points): 77 s on 4 vCPUs (Intel Xeon).", "r²SCAN single point with electric field gradients on a coarser k-mesh as a check (5 atoms, 2,025 k-points): 28 s on 4 vCPUs (Intel Xeon).", "r²SCAN single point (5 atoms, 864 k-points): 10 s on 4 vCPUs (AMD EPYC).", "Together these used 7.7 vCPU-minutes."]}}